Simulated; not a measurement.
{"step": "Co(cyclo[CCHCHCHCH])(CO)2* → Co(CO)2* + cyclo[CCHCHCHCH]*", "face": "CoAl(110)", "about": "Part of a network of reactions for the thermal atomic layer deposition of CoAl on itself. The slab was cut from the crystal at rev-vdW-DF2's lattice (a = 2.839 Å), and is 6.2 Å thick, with its lowest 50% of atoms held and Al and Co outermost. It's the face that NiAl and RhAl have lowest in rev-vdW-DF2, and its surface energy is 5% above that of CoAl's own lowest, (210), at the middle of the film's range of chemical potentials. In rev-vdW-DF2's tests of this slab with Cl, CO and an adatom, a finer k-mesh than the energies' moved an energy of adsorption by up to 0.02 eV (0.8%), a wider cell (where the site was the same) by 0.006 eV (0.3%), and more held layers by 0.04 eV (1.9%), where the percentages are of those energies' mean size. The clean slab has no moment in rev-vdW-DF2, but r²SCAN+rVV10 has a magnetic state that is 41 meV an atom lower, which isn't used.", "method": "Plane-wave PAW DFT in our DFT code. rev-vdW-DF2 made the structures and vibrations, from starts that learned potentials proposed, and r²SCAN+rVV10, optB88-vdW and RPBE are single points on those structures. optB88-vdW is close kin to rev-vdW-DF2, so their agreement shows little, and RPBE has no dispersion, so it binds large fragments too weakly. A star marks what is adsorbed. Each fragment is alone in its cell on a clean face, where a film that grows is crowded and rough. Energies are electronic, with no zero-point energy unless they say so. The slab is Al56Co56, with its lowest 56 atoms held, in a cell of 1.60 nm² by 25 Å, with a dipole correction. Its k-mesh is 2×2 shifted for structures and 2×2 shifted for energies, which are extrapolated from a Gaussian smearing of 0.2 eV. Each energy had a search for lower electronic states. rev-vdW-DF2's also tested for a magnet, and the other methods have spin only where it found one. Wavenumbers are with the slab held still, so by the reduced mass the stretch of a bond to one of its atoms is too low, by up to about half where that atom is much the lighter. Reactants and products are each at their lowest found, and apart, from runs that aren't among those timed here. Atoms count as bonded within 1.22 times the sum of their covalent radii plus 0.1 Å, and hollows of different stacking aren't told apart.", "search": "The learned potential PET-MAD began 32 scans, and refined the lowest, which it also tried at 24 other places. Another learned potential climbed from 32 copies of the lowest tops. DFT tried 2 of the lowest paths, and a lower one may exist. Moves between sites and conformers are taken to be faster than the step. One calculator jumped between all these structures, which is the likely cause of any warning on its trajectory's energy.", "known_errors": ["Against 15 barriers of small molecules on Ru, Rh, Ir and NiAl, derived from measurements (three are those of functionals that match molecular beams, one of them RPBE), the mean absolute error was 0.41 eV (46% of the mean size) in rev-vdW-DF2, 0.50 (55%) in r²SCAN+rVV10, 0.35 (39%) in optB88-vdW and 0.16 (18%) in RPBE. On average rev-vdW-DF2 put the 7 from the gas 0.56 eV (77%) too low, the 5 splittings on the surface 0.29 eV (31%) too low and the 3 recombinations 0.28 eV (22%) too high. In rev-vdW-DF2, 29 differences between them of over 0.2 eV (0.87 on average) were 58% off, and 86% had the right sign. So rev-vdW-DF2 missed our pass mark (0.2 eV and 25%, with differences under 50% off and 85% right in sign). RPBE met it. Trends between faces are barely tested. No measured case had a halogen, a precursor or a large ligand, or was on Mo or a silicide.", "In all 26 whole reactions that were checked against tabulated enthalpies (of metal halides, carbonyls and RuO₄), all four methods put the way from the gaseous precursor to the film too far uphill, by a mean 1.6 to 1.9 eV a molecule (47% to 57% of the mean size). Their spread doesn't show this error, and how it's shared among the steps is unknown.", "A random 162 steps were searched again on PET-MAD alone, about three times as hard and from another seed. In rev-vdW-DF2 its top was over 0.1 eV lower (about 14% of a typical barrier) in 24, and that much higher in 11. Only 10 of the lower ones were converged saddles that lead to the products, and those were at most 0.5 eV lower.", "As a test of the program alone, VASP made r²SCAN+rVV10 single points on the same structures for 1099 steps of smaller fragments without spin. Its barriers differed from our DFT code's by a mean 0.004 eV (0.6% of their mean size), and by at most 0.03."], "outcome": "On the lowest proposed path DFT found no saddle, and its products relaxed straight back to the reactants. The path may rise further, so the barrier is a lower bound for it. The top is no stationary point: DFT relaxed it with its reacting coordinates held where PET-MAD's path was highest, and with springs on any other bond within the adsorbate that was about to part.", "top_above_the_reactants_eV": {"rev-vdW-DF2": 1.41, "r²SCAN+rVV10": 1.59, "optB88-vdW": 1.32, "RPBE": 1.13, "range": "0.46 eV, 34% of their mean size (0.27 eV without RPBE)"}, "reaction_energy_eV": {"rev-vdW-DF2": 0.66, "optB88-vdW": 0.58, "RPBE": 0.51, "signs": "agree"}, "rates": {"about": "By transition-state theory, at kT/h over the highest in free energy of the top and the two sides, with no tunnelling, diffusion or count of equivalent paths. Where two fragments meet, a constant is per site, and is to be multiplied by both coverages. The adsorbate's atoms vibrate harmonically on a rigid slab, with imaginary modes and those under 50 cm⁻¹ raised to that, which understates the entropy of what is loosely bound.", "°C": [200, 300, 400], "forward": {"rev-vdW-DF2_zero_point_change_to_the_top_eV": -0.01, "rev-vdW-DF2_prefactor_over_the_top_at_300_°C_per_s": "2.4e+13", "log10_rate_constant_per_s": {"rev-vdW-DF2": [-1.5, 1.1, 3.0], "r²SCAN+rVV10": [-3.5, -0.5, 1.6], "optB88-vdW": [-0.6, 1.9, 3.7], "RPBE": [1.4, 3.6, 5.1], "range": [4.9, 4.1, 3.5], "range_without_RPBE": [2.9, 2.4, 2.1]}}, "backward": {"rev-vdW-DF2_zero_point_change_to_the_top_eV": 0.0, "rev-vdW-DF2_prefactor_over_the_top_at_300_°C_per_s": "6.8e+12", "log10_rate_constant_per_s": {"rev-vdW-DF2": [4.9, 6.3, 7.3], "r²SCAN+rVV10": [5.7, 6.9, 7.8], "optB88-vdW": [5.0, 6.4, 7.4], "RPBE": [6.3, 7.5, 8.3], "range": [1.4, 1.2, 1.0], "range_without_RPBE": [0.8, 0.6, 0.5]}}}, "in_rev-vdW-DF2": {"apart": {"Co(cyclo[CCHCHCHCH])(CO)2*": "Co to 1 Al and 2 Co; C to 1 Al and 1 Co (×2); H to 1 Co; C to 1 Co (×2)", "Co(CO)2*": "Co to 2 Al and 2 Co; C to 1 Co; C to 2 Al and 2 Co", "cyclo[CCHCHCHCH]*": "C to 1 Al and 2 Co; C to 1 Co (×2)"}, "along_the_path": {"before": {"eV_against_the_top_on_the_structures_mesh": -0.78, "parting_Co1–C9_Å": 2.0, "bonded": "Co to 1 Al and 2 Co; C to 1 Al and 2 Co; C to 1 Co (×3); C to 1 Al"}, "top": {"eV_against_the_top_on_the_structures_mesh": 0.0, "parting_Co1–C9_Å": 3.09, "bonded": "Co to 2 Al and 2 Co; C to 1 Al and 2 Co; C to 1 Co (×3); C to 1 Al"}}, "at_the_top": {"bonds_to_the_slab_Å": {"Co1–Al(s)": [2.45, 2.91], "Co1–Co(s)": [2.54, 2.56], "C2–Co(s)": [1.94, 2.31], "C2–Al(s)": [2.27], "C3–Co(s)": [2.04], "C9–Al(s)": [2.49], "C11–Co(s)": [1.73], "C13–Co(s)": [1.74]}, "own_bonds_Å": {"C2–C3": 1.49, "C3–C5": 1.46, "C5–C7": 1.38, "C2–C9": 1.44, "C7–C9": 1.43, "Co1–C11": 1.9, "Co1–O12": 2.2, "C11–O12": 1.21, "Co1–C13": 1.9, "Co1–O14": 2.22, "C13–O14": 1.21}, "bader_charge_e": -1.95, "bader_charges_e": {"Co1": 0.15, "C2": -0.53, "C3": -0.21, "C5": -0.05, "C7": -0.04, "C9": -0.2, "C11": 0.48, "O12": -1.1, "C13": 0.51, "O14": -1.09}, "work_function_eV": {"clean": 5.01, "with_it": 4.98}, "d_band_centre_of_the_bonded_atoms_when_clean_eV": -0.72, "moment_of_the_cell_μB": 0.8, "largest_move_of_a_slab_atom_Å": 0.26, "wavenumbers_cm-1": "67 70 83 88 103 112 152 163 165 189 204 229 312 367 375 413 473 513 545 555 580 711 730 760 788 803 888 962 1027 1042 1082 1113 1221 1266 1344 1453 1695 1711 2873 3109 3120 3131", "structure_Å": "Co1 0.00 0.00 1.83; C2 2.15 -3.47 1.48; C3 3.59 -3.38 1.85; H4 4.14 -4.32 2.03; C5 3.70 -2.43 2.96; H6 4.63 -2.19 3.47; C7 2.44 -2.03 3.32; H8 2.19 -1.34 4.13; C9 1.48 -2.64 2.44; H10 0.41 -2.62 2.60; C11 -1.46 -1.19 1.62; O12 -1.64 -1.08 2.80; C13 1.64 0.93 1.64; O14 1.61 1.15 2.83; Al(s) -0.94 1.32 -0.01; Al(s) 1.33 -1.89 0.07; Co(s) -1.11 -1.30 -0.08; Co(s) 1.59 0.61 -0.06; Co(s) 3.69 -2.79 -0.11; Co(s) 1.48 -4.41 -0.09"}}, "notes": ["Whatever has over nine atoms other than H is in a wider cell than the rest. Each energy is taken against its own cell's clean slab."], "doubts": ["Some of these results are doubtful; see the notes after them."], "notes_on_the_results": {"doubts": ["Co(CO)2* has a ligand that touches its Co only by another atom than the usual C, which is 2.47 Å away.", "Co(CO)2* has a moment, but r²SCAN+rVV10 would make the whole slab a magnet. So that method ran without spin, and its energy includes rev-vdW-DF2's change with spin, of -0.15 eV.", "The top has a moment, but r²SCAN+rVV10 would make the whole slab a magnet. So that method ran without spin, and its energy includes rev-vdW-DF2's change with spin, of -0.03 eV."]}, "run_times": ["a search for a fragment's poses with the learned potential PET-MAD (126 atoms): 1,805 s on 16 vCPUs (AMD EPYC).", "a search for a step's saddles with the learned potential PET-MAD (126 atoms): 4,368 s on 16 vCPUs (AMD EPYC).", "rev-vdW-DF2 search for a saddle and its ends in our DFT code, with the learned potential PET-MAD choosing the steps (126 atoms): 10,403 s on 16 vCPUs (Intel Xeon).", "rev-vdW-DF2 relaxation of a slab in our DFT code (112 atoms): 90 s on 16 vCPUs (AMD EPYC).", "rev-vdW-DF2 single point on a slab in our DFT code, with a search for lower electronic states, 4 runs (112 to 126 atoms): 39 to 1,144 s each on 16 vCPUs (AMD EPYC, Intel Xeon).", "r²SCAN+rVV10 single point on a slab in our DFT code, with a search for lower electronic states, 2 runs (112 to 126 atoms): 185 to 229 s each on 16 vCPUs (AMD EPYC).", "optB88-vdW single point on a slab in our DFT code, with a search for lower electronic states, 2 runs (112 to 126 atoms): 59 to 1,782 s each on 16 vCPUs (AMD EPYC).", "RPBE single point on a slab in our DFT code, with a search for lower electronic states, 2 runs (112 to 126 atoms): 37 to 938 s each on 16 vCPUs (AMD EPYC).", "searches for saddles and their ends with a learned potential, and not DFT (126 atoms): 26 s on one shared H100.", "rev-vdW-DF2 force constants of an adsorbate by finite differences in our DFT code, 3 runs (126 atoms): 1,532 to 6,030 s each on 16 vCPUs (AMD EPYC, Intel Xeon)."]}